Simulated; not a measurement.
{"formula": "Sr3Al3TaSi2O14", "space_group": "P321", "property": "dielectric response", "method": {"name": "r²SCAN perturbation theory, at 0 K", "program": "dft", "known_error": "In our tests against measurements, in r²SCAN, electronic permittivities under 5, in transition metals' compounds, were typically 10% off (4 crystals), and static ones under 20 were 4% off (85, mostly measured at room temperature)."}, "notes": ["The indices and the reflectance, at normal incidence, hold well below the gap and above the vibrations, and the polarisability is by Clausius and Mossotti's relation. A single permittivity is a mean over directions, and the single index and the reflectance follow from the mean electronic permittivity. The principal indices are listed lowest first, and the birefringence is their spread.", "Tensors have x along a and y in the plane of a and b, and a Born tensor is that of the atom at its site's listed position, with a row for each direction of the field. An element's sites are numbered in the structure's order.", "The listed frequencies are harmonic, at Γ and transverse, with each degenerate set given once. Stability away from Γ wasn't calculated.", "The static permittivity is for a cell that keeps its shape, so it leaves out any part from a piezoelectric strain.", "The values leave out spin–orbit coupling.", "The remaining notes are on the crystal's structure and ground state.", "In a wide-gap oxide of Ti, V, Nb, Ta, Mo or W, the gap in r²SCAN is typically 0 to 15% below the measured edge of absorption, by our tests."], "values": {"static_permittivity": 10.9, "electronic_permittivity": 3.04, "ionic_permittivity": 7.81, "refractive_index": 1.74, "principal_refractive_indices": [1.734, 1.734, 1.762], "birefringence": 0.027, "reflectance_below_the_gap": 0.073, "electronic_polarisability_Å3_per_formula_unit": 28.4, "static_permittivity_tensor": [[10.1, 0, 0], [0, 10.1, 0], [0, 0, 12.3]], "electronic_permittivity_tensor": [[3.01, 0, 0], [0, 3.01, 0], [0, 0, 3.1]], "born_charges_e": [{"site": "Sr", "mean": 2.5, "tensor": [[2.78, 0, 0], [0, 2.44, -0.07], [0, -0.04, 2.27]]}, {"site": "Al", "mean": 2.88, "tensor": [[3.08, 0, 0], [0, 2.4, 0.33], [0, -0.26, 3.15]]}, {"site": "Ta", "mean": 5.67, "tensor": [[5.27, 0, 0], [0, 5.27, 0], [0, 0, 6.47]]}, {"site": "Si", "mean": 3.07, "tensor": [[3.06, 0, 0], [0, 3.06, 0], [0, 0, 3.08]]}, {"site": "O1", "mean": -1.84, "tensor": [[-1.67, 0.01, 0], [-0.01, -1.67, 0], [0, 0, -2.17]]}, {"site": "O2", "mean": -2.15, "tensor": [[-1.51, 0.06, 0.25], [0.01, -2.5, 0.8], [0.29, 0.85, -2.43]]}, {"site": "O3", "mean": -1.89, "tensor": [[-2.5, 0.24, -0.09], [0.26, -1.52, -0.08], [-0.13, -0.07, -1.67]]}], "infrared_active_frequencies_cm-1": [76, 104, 104, 123, 143, 154, 165, 175, 184, 203, 218, 263, 296, 313, 325, 331, 354, 378, 385, 441, 461, 487, 544, 574, 612, 646, 668, 720, 732, 782, 905, 928, 956, 994], "permittivity_that_each_adds": [0.94, 0.44, 0.19, 0.04, 1.28, 0.07, 0.32, 0.02, 0.51, 0.84, 0.3, 0.57, 0.18, 0.13, 0.04, 0.03, 0.0, 0.07, 0.0, 0.4, 0.33, 0.0, 0.1, 0.12, 0.01, 0.06, 0.05, 0.21, 0.27, 0.02, 0.15, 0.02, 0.05, 0.06], "other_optical_frequencies_cm-1": [133, 223, 235, 270, 461, 557, 626, 849, 927, 1001], "highest_polar_longitudinal_frequency_cm-1": 1050}, "structure": {"cell": {"a": 8.234, "c": 5.006}, "sites": [["Sr", "3e", 0.4263, 0, 0], ["Al", "3f", 0.742, 0, 0.5], ["Ta", "1a", 0, 0, 0], ["Si", "2d", "1/3", "2/3", 0.4711], ["O", "2d", "1/3", "2/3", 0.79], ["O", "6g", 0.1032, 0.2231, 0.7638], ["O", "6g", 0.1651, 0.694, 0.3415]], "relaxed_in": "r²SCAN", "starting_structure": "a calculated one from the Materials Cloud three-dimensional crystals database, as copied in the data set Massive Atomic Diversity"}, "ground_state": {"method": "r²SCAN", "program": "dft", "energy_above_hull_meV_per_atom": 0, "magnetic_order": "none"}, "notes_on_the_results": {"notes": ["Of the 7.81 that the ions add to the mean permittivity, 1.28 comes from the vibration at 143 cm⁻¹ (kinetic energy 47% O, 25% Sr and 16% Al), 0.94 from that at 76 cm⁻¹ (75% O and 17% Sr) and 0.84 from that at 203 cm⁻¹ (71% O, 14% Si and 11% Sr). The polar vibrations' mean frequency, weighted by what each adds and taken over inverse squares, is 147 cm⁻¹.", "The lowest optical vibration's kinetic energy is 75% O and 17% Sr, and the highest one's 60% O and 40% Si."]}, "run_times": {"this_property": ["r²SCAN DFPT Γ-point phonons, permittivity and Born charges with their ground state (23 atoms, 36 k-points, 36-point k-mesh for the density and further k-points of its own for the field's response): 54 s on 16 vCPUs (AMD EPYC)."]}}